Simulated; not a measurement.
{"formula": "Ce5ThP6", "space_group": "C2/m", "property": "relaxed structure and formation energy", "method": {"name": "r²SCAN", "program": "our DFT code", "known_error": "On compounds other than oxides and halides in our tests, it missed measured formation enthalpies by 0.06 eV per atom and volumes by 1.6% on average. Its competing phases and elements may have used any of our builds. Put on one zero, their energies agreed within 0.13 meV per atom in nine of ten, but about one magnetic run in fifty ended in another state."}, "notes": ["A learned potential took the relaxation's first steps, and DFT finished it. No distortion of lower symmetry was looked for, except any that an order of spins or orbitals brings, so the crystal may be unstable against one.", "The values with spin–orbit coupling rest on a further run, with no atom moved and the spins started along c. All the others leave it out. In our tests on ThN and ThTe, the coupling raised the formation energy by 0.01 eV per atom in our DFT code, but by 0.06 and 0.03 in VASP.", "The hull is built from a list of measured and predicted phases of these elements, in the same method. Most of those were relaxed by a learned potential and then loosely by DFT, which in a few left the potential's cell as it was.", "In our tests the cohesive energies of Th to Cm missed by up to 1 eV per atom.", "The states at the Fermi level are averaged over about 0.1 eV.", "A label such as Ce1 counts that element's sites, in the structure's order.", "The formation energy is relative to fcc Ce, fcc Th and black P (measured enthalpies usually start from red P or else from white P, which lies higher).", "Our list of phases has no other structure of this formula, so none was compared.", "r²SCAN leaves the 4f electron of trivalent Ce at the Fermi level, which can make an insulator a metal. A partly filled 4f shell has several states in r²SCAN, and a calculation can end in one that is up to 0.1 eV per atom above the lowest.", "Thorium has no stable isotope, so this crystal is radioactive.", "r²SCAN can give a metal moments that are too large, or that the real one lacks, and can choose the wrong order.", "The moment on Ce is the spin alone, without the orbital moment, which opposes the spin and is usually larger."], "caution": "Some of these results are doubtful; see the notes after them.", "values": {"formation_energy_eV_per_atom": -1.779, "energy_above_hull_meV_per_atom": 0, "cohesive_energy_eV_per_atom": 5.62, "band_gap_eV": 0.0, "states_at_fermi_level_per_eV_per_atom": 0.64, "unenhanced_sommerfeld_coefficient_mJ_per_K2_per_mol_of_atoms": 1.51, "density_g_per_cm3": 5.95, "volume_Å3_per_atom": 26.01, "magnetic_order": "ferromagnetic", "kind_of_order_is_decided_in_this_method": false, "net_moment_μB_per_formula_unit": 4.84, "formation_energy_with_spin_orbit_eV_per_atom": -1.779, "band_gap_with_spin_orbit_eV": 0.0, "states_at_fermi_level_with_spin_orbit_per_eV_per_atom": 0.67, "dimensions_of_bonding": 3, "is_polar": false, "nearest_neighbours_Å": {"Th–P": 2.93, "Ce–P": 2.96}, "neighbours": {"Ce1": "6 P (4 at 2.96 and 2 at 2.99 Å) [CeP₆ octahedron]", "Ce2": "6 P (2 at 2.96, 2 at 2.97 and 2 at 2.98 Å) [CeP₆ octahedron]", "Ce3": "6 P (2 at 2.96 and 4 at 2.97 Å) [CeP₆ octahedron]", "Th": "6 P at 2.93 Å [ThP₆ octahedron]", "P1": "1 Th at 2.93 Å and 5 Ce (2 at 2.96, 2 at 2.97 and 1 at 2.99 Å)", "P2": "1 Th at 2.93 Å and 5 Ce (2 at 2.96, 2 at 2.97 and 1 at 2.98 Å)"}, "lowest_mixture_of_other_formulas": [{"formula": "Ce4ThP5", "space_group": "Immm", "share_of_atoms": 0.833, "formation_energy_eV_per_atom": -1.776, "structure_is_from": "Alexandria"}, {"formula": "CeP", "space_group": "Fm-3m", "share_of_atoms": 0.167, "formation_energy_eV_per_atom": -1.767, "structure_is_from": "the Materials Project"}], "energy_above_that_mixture_meV_per_atom": -5}, "structure": {"cell": {"a": 7.256, "b": 12.57, "c": 7.261, "beta": 109.48}, "sites": [["Ce", "2a", 0, 0, 0], ["Ce", "4g", 0, 0.3324, 0], ["Ce", "4h", 0, 0.1664, 0.5], ["Th", "2d", 0, 0.5, 0.5], ["P", "4i", 0.253, 0, 0.748], ["P", "8j", 0.2525, 0.165, 0.2522]], "relaxed_in": "r²SCAN", "before_relaxation": {"source": "a calculated one from the Alexandria database", "space_group": "C2/m", "cell": {"a": 7.106, "b": 12.307, "c": 7.106, "beta": 109.48}, "sites": [["Ce", "2a", 0, 0, 0], ["Ce", "4g", 0, 0.3333, 0], ["Ce", "4h", 0, 0.1667, 0.5], ["Th", "2d", 0, 0.5, 0.5], ["P", "4i", 0.2488, 0, 0.7511], ["P", "8j", 0.2488, 0.1675, 0.249]]}}, "notes_on_the_results": {"notes": ["Through their 6 P, Ce1 and Ce2 each share edges with 10 Ce and 2 Th, and corners with 4 Ce (Ce–P–Ce 179°) and 2 Th. Through its 6 P, Ce3 shares edges with 9 Ce and 3 Th, and corners with 6 Ce (Ce–P–Ce 179°). Through its 6 P, Th shares edges with 12 Ce, and corners with 6 Ce.", "The relaxed crystal is itself among the listed phases, one from Alexandria.", "The magnetic order is undecided, since the lowest states are too close to rank with confidence."]}, "run_times": {"relaxation_and_ground_state": ["The learned potential PET-MAD, first guess at the structure, which DFT may not use (12 atoms): 11 s on 4 vCPUs (AMD EPYC).", "Our DFT code, r²SCAN single point (12 atoms, 32 k-points, spin-polarised): 34 s on 4 vCPUs (Intel Xeon).", "Our DFT code, r²SCAN single point, 32 runs: from 7 s (12 atoms, 180 k-points, spin-polarised, light settings) to 98 s (24 atoms, 144 k-points, spin-polarised) on 16 vCPUs, summing to 25 min.", "Our DFT code, r²SCAN relaxation (12 atoms, 135 k-points, spin-polarised, 5 steps): 56 s on 16 vCPUs (Intel Xeon).", "Our DFT code, r²SCAN single point, 5 runs (spin-polarised, light settings): from 88 s (12 atoms, 160 k-points) to 7.7 min (24 atoms, 80 k-points) on 16 vCPUs, summing to 16 min.", "Our DFT code, r²SCAN single point with band energies (12 atoms, 288 k-points, bands at 241 k-points, spin-polarised): 68 s on 16 vCPUs (Intel Xeon).", "Our DFT code, r²SCAN single point with density of states (12 atoms, 4×4×4 k-mesh, 8×8×8 k-mesh for the density of states, spin-polarised): 26 s on 16 vCPUs (Intel Xeon).", "Our DFT code, r²SCAN+SOC single point with density of states (12 atoms, 4×4×4 k-mesh, 8×8×8 k-mesh for the density of states): 1.9 min on 16 vCPUs (Intel Xeon).", "Together these used 12 vCPU-hours."]}}